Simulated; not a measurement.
{"formula": "MgH2", "space_group": "Pbca", "property": "electric field gradients and quadrupole couplings", "method": {"name": "r²SCAN", "program": "dft", "known_error": "In our tests on 74 crystals, 83 quadrupole couplings of various elements lay typically 10% from the measured ones, and within 25% four times in five, though small ones can be far off."}, "notes": ["The gradients are for atoms at rest. Vzz is the tensor's principal value of largest size. A coupling is the size of eQVzz/h, for the isotope's tabulated quadrupole moment Q (Stone, IAEA, INDC(NDS)-0833, 2021). A site's number counts its element's sites in the structure's order.", "Our tests had no ²H.", "The remaining notes are on the crystal's structure and ground state.", "The gap in r²SCAN is typically 20 to 30% too narrow, by our tests."], "caution": "Some of these results are doubtful; see the notes after them.", "structure": {"cell": {"a": 4.743, "b": 9.294, "c": 4.87}, "sites": [["Mg", "8c", 0.2259, 0.117, 0.0305], ["H", "8c", 0.0129, 0.5255, 0.7578], ["H", "8c", 0.1605, 0.7041, 0.3782]], "relaxed_in": "r²SCAN", "starting_structure": "a calculated one from the Materials Project"}, "values": {"sites": {"Mg": {"Vzz_1e21_V_per_m2": 0.89, "asymmetry": 0.24, "Vzz_axis": "at 76° to the line to its nearest atom, an H", "isotope": "25Mg", "quadrupole_coupling_size_MHz": 4.28, "highest_NQR_line_MHz": 1.27}, "H1": {"Vzz_1e21_V_per_m2": 0.2, "asymmetry": 0.79, "isotope": "2H", "quadrupole_coupling_size_MHz": 0.014, "highest_NQR_line_MHz": 0.013}, "H2": {"Vzz_1e21_V_per_m2": -0.47, "asymmetry": 0.83, "isotope": "2H", "quadrupole_coupling_size_MHz": 0.033, "highest_NQR_line_MHz": 0.031}}}, "ground_state": {"method": "r²SCAN", "program": "dft", "energy_above_hull_meV_per_atom": 47, "magnetic_order": "none"}, "notes_on_the_results": {"notes": ["Where the asymmetry is near 1, Vzz's sign and axis say little.", "The remaining notes are on the crystal's structure and ground state.", "The crystal lies 47 meV per atom above another structure of this formula, a measured one (COD 4124639) in space group P4_2/mnm."]}, "run_times": {"this_property": ["r²SCAN single point with electric field gradients (24 atoms, 180 k-points): 8 s on 4 vCPUs (AMD EPYC)."]}}